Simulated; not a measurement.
{"material": "amorphous Mg₀.₉La₀.₁O₀.₆₄N₀.₂₇ on Si", "family": "amorphous insulators on silicon, germanium and other cubic channels", "design": {"channel": "Si", "host": "Mg", "guest": "La", "share": 0.1, "nitrogen": 0.3}, "what": "one periodic stack of amorphous Mg₀.₉La₀.₁O₀.₆₄N₀.₂₇ and Si(001), with two interfaces", "formula": "La8Mg71N26O60Si88", "method": "A stack is periodic, with two abrupt interfaces on Si(001), and has no native oxide, interlayer, hydrogen or fixed charge. The insulator has just enough extra anions to take the electrons of the faces' cut bonds. The insulator was melted and quenched between the faces by the learned potential PET-MAD, with every mass set to 25 u, under restraints that keep the channel whole, its back bonds free of anions, the anions apart and the film unpolarised. Then r²SCAN relaxed it for up to about eight steps at one k-point, with the channel's inner planes held, and lined up the two sides by the potentials at their atoms. The insulator's edges are medians over 6 cells of the glass alone, which PET-MAD quenched and r²SCAN relaxed. They are from PBE0 with 1/ε∞ of exact exchange, in one snapshot of PET-MAD's zero-point and 300 K vibrations. The channel's edges are HSE06's at r²SCAN's lattice, with the valence edge raised as spin–orbit coupling raises r²SCAN's. The code is our DFT code, but for the channel's lattice and spin–orbit shift and the glass's ε∞, which are VASP's.", "check_against_measurements": {"summary": "This method failed its check, against internal photoemission from one group on 12 channels and photoemission from seven groups on silicon. Between channels, a change in the insulator's conduction edge over the channel's valence edge was 0.68 eV off (root mean square), where 0.5 was allowed and predicting no change gives 0.70. A change of insulator was 0.69 eV off for electrons, against 0.64, and 0.87 for holes, against 0.92. Without silica, both were about twice as far off as predicting no change. Against internal photoemission, the conduction edges of insulators other than silica lay 0.5 eV too low on silicon, on average, and 0.5 eV too high on germanium. Barriers for holes were 0.7 eV too high on average, and Al₂O₃'s and HfO₂'s on silicon 0.9 to 2.3 eV too high. Nine of the alloy channels weren't compared, SiGe among them. The channel's gap, which the barrier for electrons subtracts, is unchecked, as are the density, the permittivity and the bonds.", "properties": {}}, "caveats": ["The potential feels no long-range field, and it sets where the ions near the interface end up, and so the interface's dipole. Melting eight pairs again in r²SCAN moved their mean barriers by up to 0.7 eV, and the standard errors leave that out.", "A stack has a gap if r²SCAN gives it over 0.3 eV at its one k-point. The others are averaged in, and the mean is unsound if they are the majority.", "By our own rule, a cell is partly crystallised if its cations' strongest Bragg peak is over half a perfect crystal's. Glassy ones have 0.15 to 0.4 of it, and some lie between.", "The hybrid's gaps of these glasses can miss those of real films by about 2 eV either way. Silica's is 9.9 eV against a measured 8.9 (Afanas'ev and Stesmans, 2000)."], "against_photoemission": "This very pair wasn't compared. In the check's MgO on Si, the insulator's conduction edge over the channel's valence edge is 0.80 eV below one group's measured value, and the barrier for holes is 0.31 eV above what follows from that group's gap of the insulator. Nitrogen moves the valence edge, and this design may miss by another amount.", "this_stack": {"electron_barrier_ev": 0.557, "hole_barrier_ev": 1.524, "r2scan_gap_at_one_k_point_ev": 1.04}, "mean_of_all_stacks": {"electron_barrier_ev": 0.457, "hole_barrier_ev": 1.623, "percent_with_a_gap": 80.0}, "partly_crystallised": false, "strongest_bragg_peak_of_the_cations": 0.18, "mean_atom_of_the_channel_faces": {"bonds_to_insulator_anions": 2.0, "bonds_to_insulator_cations": 0.25, "bonds_along_the_face": 0.0, "share_with_under_four_bonds": 0.0}, "largest_force_left_ev_angstrom": 0.032, "quench_ps": 14.1, "structure_from_learned_potential": {"lattice_angstrom": [[10.88, 0.0, 0.0], [0.0, 10.88, 0.0], [0.0, 0.0, 33.69]], "sites_fractional": [["Si", 0.0389, 0.0361, 0.4047], ["Si", 0.2389, 0.2466, 0.4055], ["Si", 0.9915, 0.484, 0.4054], ["Si", 0.2874, 0.789, 0.4099], ["Si", 0.4881, 0.9944, 0.4019], ["Si", 0.7808, 0.2947, 0.4017], ["Si", 0.5336, 0.5173, 0.4053], ["Si", 0.7294, 0.7395, 0.4029], ["Si", 0.1256, 0.3769, 0.3633], ["Si", 0.3771, 0.1355, 0.3638], ["Si", 0.1392, 0.8841, 0.3653], ["Si", 0.3733, 0.6247, 0.3698], ["Si", 0.6328, 0.3849, 0.3598], ["Si", 0.8839, 0.1344, 0.3657], ["Si", 0.6277, 0.8817, 0.3613], ["Si", 0.886, 0.6343, 0.365], ["Si", 0.0035, 0.253, 0.3224], ["Si", 0.256, 0.0074, 0.3227], ["Si", 0.0076, 0.7591, 0.3243], ["Si", 0.2532, 0.5041, 0.3251], ["Si", 0.5041, 0.2552, 0.3228], ["Si", 0.7573, 0.0061, 0.3237], ["Si", 0.4974, 0.7489, 0.3246], ["Si", 0.7603, 0.51, 0.3223], ["Si", 0.125, 0.125, 0.2826], ["Si", 0.375, 0.375, 0.2826], ["Si", 0.125, 0.625, 0.2826], ["Si", 0.375, 0.875, 0.2826], ["Si", 0.625, 0.125, 0.2826], ["Si", 0.875, 0.375, 0.2826], ["Si", 0.625, 0.625, 0.2826], ["Si", 0.875, 0.875, 0.2826], ["Si", 0.0, 0.0, 0.2422], ["Si", 0.25, 0.25, 0.2422], ["Si", 0.0, 0.5, 0.2422], ["Si", 0.25, 0.75, 0.2422], ["Si", 0.5, 0.0, 0.2422], ["Si", 0.75, 0.25, 0.2422], ["Si", 0.5, 0.5, 0.2422], ["Si", 0.75, 0.75, 0.2422], ["Si", 0.125, 0.375, 0.2018], ["Si", 0.375, 0.125, 0.2018], ["Si", 0.125, 0.875, 0.2018], ["Si", 0.375, 0.625, 0.2018], ["Si", 0.625, 0.375, 0.2018], ["Si", 0.875, 0.125, 0.2018], ["Si", 0.625, 0.875, 0.2018], ["Si", 0.875, 0.625, 0.2018], ["Si", 0.0, 0.25, 0.1615], ["Si", 0.25, 0.0, 0.1615], ["Si", 0.0, 0.75, 0.1615], ["Si", 0.25, 0.5, 0.1615], ["Si", 0.5, 0.25, 0.1615], ["Si", 0.75, 0.0, 0.1615], ["Si", 0.5, 0.75, 0.1615], ["Si", 0.75, 0.5, 0.1615], ["Si", 0.125, 0.125, 0.1211], ["Si", 0.375, 0.375, 0.1211], ["Si", 0.125, 0.625, 0.1211], ["Si", 0.375, 0.875, 0.1211], ["Si", 0.625, 0.125, 0.1211], ["Si", 0.875, 0.375, 0.1211], ["Si", 0.625, 0.625, 0.1211], ["Si", 0.875, 0.875, 0.1211], ["Si", 0.9987, 0.0003, 0.0798], ["Si", 0.2585, 0.2449, 0.0806], ["Si", 0.9951, 0.5028, 0.0817], ["Si", 0.2515, 0.7531, 0.0798], ["Si", 0.4973, 0.9987, 0.0782], ["Si", 0.7494, 0.2511, 0.0811], ["Si", 0.4952, 0.4974, 0.0783], ["Si", 0.7452, 0.7548, 0.0824], ["Si", 0.1262, 0.3727, 0.0456], ["Si", 0.3791, 0.1261, 0.035], ["Si", 0.128, 0.8794, 0.0388], ["Si", 0.3731, 0.6317, 0.0368], ["Si", 0.6175, 0.3594, 0.039], ["Si", 0.8752, 0.1314, 0.04], ["Si", 0.6262, 0.8711, 0.0391], ["Si", 0.8661, 0.6325, 0.0426], ["Si", 0.023, 0.2408, 0.0023], ["Si", 0.2273, 0.0261, 0.9954], ["Si", 0.0106, 0.7371, 0.0021], ["Si", 0.2119, 0.5226, 0.0055], ["Si", 0.5335, 0.2106, 0.9893], ["Si", 0.7418, 0.0141, 0.0012], ["Si", 0.5279, 0.7261, 0.9941], ["Si", 0.7272, 0.5111, 0.0064], ["O", 0.2361, 0.8019, 0.5508], ["O", 0.9946, 0.9171, 0.8875], ["O", 0.9995, 0.7871, 0.6727], ["Mg", 0.4332, 0.375, 0.6968], ["O", 0.2182, 0.7725, 0.4535], ["Mg", 0.9231, 0.393, 0.6087], ["O", 0.0749, 0.8519, 0.8029], ["Mg", 0.5951, 0.543, 0.7401], ["O", 0.1154, 0.1304, 0.9873], ["Mg", 0.3607, 0.1293, 0.9189], ["Mg", 0.9323, 0.8841, 0.5532], ["O", 0.9349, 0.334, 0.7127], ["O", 0.8362, 0.6634, 0.832], ["Mg", 0.6778, 0.353, 0.5359], ["O", 0.7857, 0.4863, 0.5101], ["Mg", 0.8239, 0.5124, 0.7819], ["O", 0.7871, 0.6032, 0.7321], ["N", 0.256, 0.302, 0.6846], ["O", 0.9852, 0.9803, 0.4461], ["O", 0.2749, 0.3663, 0.5984], ["O", 0.5371, 0.4488, 0.5596], ["Mg", 0.6862, 0.9737, 0.6623], ["O", 0.956, 0.7388, 0.5143], ["O", 0.9409, 0.1637, 0.8837], ["O", 0.5467, 0.2219, 0.6097], ["O", 0.8947, 0.104, 0.7978], ["N", 0.4446, 0.0019, 0.8791], ["O", 0.9966, 0.5611, 0.9041], ["N", 0.4824, 0.9556, 0.6783], ["Mg", 0.3036, 0.8683, 0.5003], ["Mg", 0.8654, 0.0303, 0.9143], ["O", 0.0591, 0.1042, 0.7317], ["Mg", 0.1056, 0.4084, 0.7077], ["Mg", 0.5408, 0.2557, 0.4549], ["O", 0.5499, 0.6826, 0.6157], ["Mg", 0.2542, 0.4653, 0.6457], ["Mg", 0.6254, 0.9232, 0.9404], ["N", 0.6283, 0.6328, 0.4233], ["Mg", 0.2808, 0.4019, 0.8596], ["Mg", 0.7707, 0.7713, 0.5016], ["Mg", 0.2159, 0.9799, 0.5684], ["O", 0.1785, 0.0564, 0.8299], ["N", 0.5005, 0.8454, 0.5087], ["Mg", 0.3743, 0.8673, 0.9194], ["O", 0.3305, 0.8022, 0.8135], ["O", 0.6196, 0.6034, 0.9886], ["Mg", 0.0795, 0.2316, 0.9138], ["O", 0.4152, 0.4853, 0.7421], ["O", 0.0004, 0.309, 0.9595], ["Mg", 0.3707, 0.6254, 0.7107], ["N", 0.4935, 0.2802, 0.9456], ["N", 0.845, 0.0714, 0.6698], ["N", 0.6471, 0.9691, 0.6025], ["Mg", 0.5833, 0.3675, 0.8398], ["Mg", 0.8726, 0.4916, 0.8636], ["O", 0.3981, 0.3313, 0.8243], ["Mg", 0.9294, 0.7569, 0.7877], ["La", 0.408, 0.2585, 0.5583], ["Mg", 0.1205, 0.8809, 0.9283], ["Mg", 0.9278, 0.3804, 0.5244], ["Mg", 0.6548, 0.6009, 0.8347], ["Mg", 0.9414, 0.9241, 0.6349], ["O", 0.1418, 0.1363, 0.4221], ["Mg", 0.9811, 0.6371, 0.6295], ["O", 0.5342, 0.4313, 0.4458], ["Mg", 0.7008, 0.0587, 0.7942], ["O", 0.833, 0.8599, 0.7505], ["N", 0.6491, 0.1931, 0.8338], ["O", 0.828, 0.5169, 0.6404], ["Mg", 0.5374, 0.7711, 0.6681], ["Mg", 0.85, 0.7481, 0.7025], ["O", 0.5628, 0.2077, 0.5109], ["Mg", 0.1894, 0.7177, 0.7817], ["La", 0.4566, 0.6569, 0.5514], ["O", 0.0815, 0.6009, 0.9946], ["Mg", 0.7121, 0.1459, 0.5936], ["Mg", 0.4998, 0.8641, 0.8386], ["O", 0.2508, 0.5414, 0.5238], ["O", 0.809, 0.9421, 0.9637], ["N", 0.5109, 0.7736, 0.9467], ["Mg", 0.0764, 0.4808, 0.7967], ["Mg", 0.4827, 0.0474, 0.6228], ["Mg", 0.9852, 0.1903, 0.6767], ["Mg", 0.1042, 0.6879, 0.7061], ["N", 0.8642, 0.4118, 0.4206], ["O", 0.3539, 0.5298, 0.8944], ["O", 0.8935, 0.7787, 0.5993], ["Mg", 0.8117, 0.4639, 0.6954], ["N", 0.6759, 0.1267, 0.74], ["Mg", 0.6592, 0.8199, 0.7449], ["Mg", 0.4035, 0.841, 0.7594], ["Mg", 0.633, 0.9, 0.5486], ["N", 0.6747, 0.4941, 0.8856], ["N", 0.7718, 0.8183, 0.4446], ["Mg", 0.1971, 0.8797, 0.8463], ["Mg", 0.8561, 0.6169, 0.5535], ["O", 0.7234, 0.9422, 0.8902], ["La", 0.8605, 0.7556, 0.8975], ["Mg", 0.3482, 0.6549, 0.8495], ["La", 0.2721, 0.9523, 0.6838], ["O", 0.7133, 0.8008, 0.6719], ["Mg", 0.9824, 0.2557, 0.7685], ["O", 0.0406, 0.6252, 0.7618], ["O", 0.5421, 0.0714, 0.4411], ["La", 0.7759, 0.0387, 0.4616], ["Mg", 0.1576, 0.4254, 0.5599], ["Mg", 0.6124, 0.0836, 0.8783], ["N", 0.6343, 0.381, 0.6986], ["N", 0.4096, 0.8757, 0.4217], ["Mg", 0.1819, 0.603, 0.9152], ["Mg", 0.8376, 0.2359, 0.8378], ["O", 0.5233, 0.7005, 0.8565], ["La", 0.3825, 0.1204, 0.8192], ["Mg", 0.7224, 0.486, 0.4567], ["Mg", 0.0018, 0.0403, 0.8419], ["N", 0.2587, 0.7697, 0.7255], ["O", 0.7174, 0.2432, 0.4426], ["N", 0.0948, 0.2988, 0.5191], ["O", 0.282, 0.302, 0.4483], ["O", 0.1123, 0.5473, 0.6707], ["O", 0.6982, 0.7166, 0.5507], ["N", 0.6464, 0.468, 0.7928], ["Mg", 0.534, 0.6187, 0.9081], ["N", 0.263, 0.9865, 0.9485], ["La", 0.004, 0.7538, 0.4468], ["O", 0.1572, 0.3473, 0.7644], ["Mg", 0.186, 0.1698, 0.4879], ["O", 0.7906, 0.9465, 0.5206], ["Mg", 0.9666, 0.4832, 0.956], ["N", 0.928, 0.3883, 0.8152], ["O", 0.0001, 0.777, 0.9556], ["Mg", 0.7121, 0.775, 0.6097], ["O", 0.5243, 0.7156, 0.7272], ["Mg", 0.5429, 0.7843, 0.454], ["Mg", 0.871, 0.033, 0.7332], ["N", 0.0116, 0.5336, 0.575], ["O", 0.2982, 0.0666, 0.6152], ["Mg", 0.1232, 0.664, 0.5425], ["O", 0.0726, 0.5373, 0.443], ["O", 0.2493, 0.2734, 0.9004], ["O", 0.5626, 0.9176, 0.7857], ["N", 0.8244, 0.2773, 0.5677], ["Mg", 0.4721, 0.0401, 0.4966], ["Mg", 0.7258, 0.2149, 0.6906], ["N", 0.6282, 0.0911, 0.9756], ["O", 0.4127, 0.5267, 0.6625], ["Mg", 0.2232, 0.2019, 0.7324], ["O", 0.0323, 0.002, 0.5824], ["La", 0.6008, 0.4679, 0.6279], ["Mg", 0.9943, 0.1791, 0.5716], ["Mg", 0.3188, 0.4254, 0.7821], ["Mg", 0.6466, 0.3042, 0.7614], ["Mg", 0.66, 0.3807, 0.9317], ["Mg", 0.1862, 0.4371, 0.4797], ["O", 0.7924, 0.453, 0.967], ["O", 0.2307, 0.7697, 0.8941], ["O", 0.2322, 0.5416, 0.8201], ["O", 0.0395, 0.2548, 0.6249], ["Mg", 0.5074, 0.0587, 0.7285], ["N", 0.3258, 0.0509, 0.7504], ["Mg", 0.1459, 0.996, 0.7727], ["N", 0.3, 0.0581, 0.5174], ["Mg", 0.3532, 0.3896, 0.9339], ["Mg", 0.2179, 0.2261, 0.6311], ["O", 0.2314, 0.4851, 0.9594]]}, "structure_after_r2scan": {"lattice_angstrom": [[10.88, 0.0, 0.0], [0.0, 10.88, 0.0], [0.0, 0.0, 33.69]], "sites_fractional": [["Si", 0.0338, 0.0294, 0.4039], ["Si", 0.2352, 0.2401, 0.405], ["Si", 0.9873, 0.4793, 0.4048], ["Si", 0.2805, 0.7832, 0.4086], ["Si", 0.4853, 0.988, 0.4007], ["Si", 0.7776, 0.2863, 0.4012], ["Si", 0.5301, 0.5114, 0.4045], ["Si", 0.7261, 0.7335, 0.4028], ["Si", 0.1242, 0.3738, 0.3635], ["Si", 0.3762, 0.1326, 0.3636], ["Si", 0.1351, 0.8801, 0.3645], ["Si", 0.3705, 0.6206, 0.3696], ["Si", 0.6314, 0.3799, 0.3596], ["Si", 0.8814, 0.1296, 0.365], ["Si", 0.6261, 0.8767, 0.3612], ["Si", 0.8827, 0.6302, 0.3648], ["Si", 0.0021, 0.2507, 0.3224], ["Si", 0.2538, 0.0053, 0.3226], ["Si", 0.0042, 0.7558, 0.3238], ["Si", 0.2514, 0.5014, 0.3246], ["Si", 0.5023, 0.2531, 0.3223], ["Si", 0.7546, 0.0025, 0.3234], ["Si", 0.4952, 0.7463, 0.3243], ["Si", 0.7577, 0.5066, 0.322], ["Si", 0.125, 0.125, 0.2826], ["Si", 0.375, 0.375, 0.2826], ["Si", 0.125, 0.625, 0.2826], ["Si", 0.375, 0.875, 0.2826], ["Si", 0.625, 0.125, 0.2826], ["Si", 0.875, 0.375, 0.2826], ["Si", 0.625, 0.625, 0.2826], ["Si", 0.875, 0.875, 0.2826], ["Si", 0.0, 0.0, 0.2422], ["Si", 0.25, 0.25, 0.2422], ["Si", 0.0, 0.5, 0.2422], ["Si", 0.25, 0.75, 0.2422], ["Si", 0.5, 0.0, 0.2422], ["Si", 0.75, 0.25, 0.2422], ["Si", 0.5, 0.5, 0.2422], ["Si", 0.75, 0.75, 0.2422], ["Si", 0.125, 0.375, 0.2018], ["Si", 0.375, 0.125, 0.2018], ["Si", 0.125, 0.875, 0.2018], ["Si", 0.375, 0.625, 0.2018], ["Si", 0.625, 0.375, 0.2018], ["Si", 0.875, 0.125, 0.2018], ["Si", 0.625, 0.875, 0.2018], ["Si", 0.875, 0.625, 0.2018], ["Si", 0.0, 0.25, 0.1615], ["Si", 0.25, 0.0, 0.1615], ["Si", 0.0, 0.75, 0.1615], ["Si", 0.25, 0.5, 0.1615], ["Si", 0.5, 0.25, 0.1615], ["Si", 0.75, 0.0, 0.1615], ["Si", 0.5, 0.75, 0.1615], ["Si", 0.75, 0.5, 0.1615], ["Si", 0.125, 0.125, 0.1211], ["Si", 0.375, 0.375, 0.1211], ["Si", 0.125, 0.625, 0.1211], ["Si", 0.375, 0.875, 0.1211], ["Si", 0.625, 0.125, 0.1211], ["Si", 0.875, 0.375, 0.1211], ["Si", 0.625, 0.625, 0.1211], ["Si", 0.875, 0.875, 0.1211], ["Si", 0.9989, 0.9996, 0.08], ["Si", 0.2591, 0.2432, 0.0807], ["Si", 0.9962, 0.5013, 0.082], ["Si", 0.2508, 0.7525, 0.0798], ["Si", 0.4975, 0.9976, 0.0785], ["Si", 0.7491, 0.251, 0.0812], ["Si", 0.4959, 0.4957, 0.0785], ["Si", 0.7459, 0.7528, 0.0822], ["Si", 0.1252, 0.3694, 0.0459], ["Si", 0.3765, 0.1216, 0.0347], ["Si", 0.1245, 0.8761, 0.0386], ["Si", 0.3725, 0.6291, 0.0373], ["Si", 0.6141, 0.355, 0.0388], ["Si", 0.8745, 0.1295, 0.0405], ["Si", 0.6242, 0.8681, 0.0393], ["Si", 0.8651, 0.6263, 0.0425], ["Si", 0.023, 0.2368, 0.0027], ["Si", 0.224, 0.0202, 0.9953], ["Si", 0.0081, 0.7306, 0.0023], ["Si", 0.2126, 0.5176, 0.0062], ["Si", 0.53, 0.2042, 0.989], ["Si", 0.741, 0.011, 0.0023], ["Si", 0.5256, 0.7212, 0.9943], ["Si", 0.7247, 0.5057, 0.0065], ["O", 0.2231, 0.7862, 0.5508], ["O", 0.9934, 0.9063, 0.8871], ["O", 0.9837, 0.7669, 0.6723], ["Mg", 0.4167, 0.3566, 0.696], ["O", 0.2147, 0.7637, 0.4526], ["Mg", 0.9067, 0.3747, 0.607], ["O", 0.0634, 0.8314, 0.8023], ["Mg", 0.5825, 0.5266, 0.7392], ["O", 0.1152, 0.1276, 0.986], ["Mg", 0.3559, 0.1184, 0.9187], ["Mg", 0.9175, 0.8674, 0.5533], ["O", 0.9197, 0.3145, 0.7123], ["O", 0.8269, 0.6493, 0.8315], ["Mg", 0.6651, 0.3403, 0.5342], ["O", 0.7751, 0.4723, 0.5093], ["Mg", 0.8124, 0.4943, 0.7806], ["O", 0.7744, 0.5825, 0.7304], ["N", 0.2393, 0.2844, 0.684], ["O", 0.9822, 0.9758, 0.4461], ["O", 0.2598, 0.3487, 0.5976], ["O", 0.5252, 0.4357, 0.5581], ["Mg", 0.6728, 0.9573, 0.6604], ["O", 0.945, 0.7248, 0.5142], ["O", 0.9336, 0.1544, 0.885], ["O", 0.5295, 0.2064, 0.6071], ["O", 0.8832, 0.0892, 0.7988], ["N", 0.4357, 0.9893, 0.8779], ["O", 0.9919, 0.5492, 0.9035], ["N", 0.4706, 0.9401, 0.6782], ["Mg", 0.2921, 0.8549, 0.5008], ["Mg", 0.8618, 0.0196, 0.9156], ["O", 0.0457, 0.0866, 0.7321], ["Mg", 0.0903, 0.3899, 0.7075], ["Mg", 0.5353, 0.2457, 0.4535], ["O", 0.5348, 0.6659, 0.615], ["Mg", 0.238, 0.4472, 0.6451], ["Mg", 0.6264, 0.9125, 0.9428], ["N", 0.6248, 0.6263, 0.423], ["Mg", 0.2709, 0.3897, 0.8595], ["Mg", 0.76, 0.7586, 0.5002], ["Mg", 0.2022, 0.9645, 0.5682], ["O", 0.1671, 0.0397, 0.8289], ["N", 0.487, 0.8314, 0.5072], ["Mg", 0.3707, 0.8578, 0.919], ["O", 0.3171, 0.7883, 0.8132], ["O", 0.6196, 0.6012, 0.9894], ["Mg", 0.0734, 0.2207, 0.9154], ["O", 0.4024, 0.4667, 0.7413], ["O", 0.9966, 0.3055, 0.9602], ["Mg", 0.357, 0.6075, 0.7105], ["N", 0.4898, 0.2688, 0.9444], ["N", 0.8333, 0.051, 0.67], ["N", 0.6313, 0.953, 0.6013], ["Mg", 0.5734, 0.3527, 0.84], ["Mg", 0.8625, 0.4785, 0.8634], ["O", 0.3869, 0.3162, 0.824], ["Mg", 0.9174, 0.7403, 0.7867], ["La", 0.392, 0.2471, 0.5551], ["Mg", 0.1165, 0.8703, 0.9292], ["Mg", 0.9155, 0.3644, 0.5232], ["Mg", 0.6452, 0.5871, 0.8337], ["Mg", 0.9271, 0.9056, 0.6352], ["O", 0.1375, 0.1296, 0.4208], ["Mg", 0.9649, 0.6179, 0.6288], ["O", 0.5285, 0.4228, 0.4445], ["Mg", 0.6918, 0.046, 0.7944], ["O", 0.8189, 0.8415, 0.7498], ["N", 0.6403, 0.1789, 0.8342], ["O", 0.8099, 0.4966, 0.6389], ["Mg", 0.5217, 0.7543, 0.6672], ["Mg", 0.8344, 0.7285, 0.7017], ["O", 0.5523, 0.196, 0.5098], ["Mg", 0.1773, 0.6986, 0.7816], ["La", 0.4439, 0.641, 0.5505], ["O", 0.0853, 0.5981, 0.9936], ["Mg", 0.6923, 0.1294, 0.5892], ["Mg", 0.4863, 0.8501, 0.8371], ["O", 0.2381, 0.5239, 0.5241], ["O", 0.8091, 0.9378, 0.9654], ["N", 0.5088, 0.7645, 0.9462], ["Mg", 0.0643, 0.4643, 0.7966], ["Mg", 0.4678, 0.0332, 0.6217], ["Mg", 0.9723, 0.1722, 0.676], ["Mg", 0.0895, 0.6695, 0.7058], ["N", 0.8609, 0.404, 0.4193], ["O", 0.3463, 0.5172, 0.8933], ["O", 0.8783, 0.7615, 0.5992], ["Mg", 0.7968, 0.4438, 0.6942], ["N", 0.6642, 0.1114, 0.7402], ["Mg", 0.6438, 0.809, 0.742], ["Mg", 0.3889, 0.8251, 0.7586], ["Mg", 0.6193, 0.8841, 0.5473], ["N", 0.6662, 0.4802, 0.8848], ["N", 0.7713, 0.8117, 0.444], ["Mg", 0.1801, 0.8633, 0.8465], ["Mg", 0.8431, 0.6011, 0.5524], ["O", 0.7199, 0.9316, 0.8917], ["La", 0.8572, 0.7444, 0.896], ["Mg", 0.3378, 0.6427, 0.8494], ["La", 0.2604, 0.9365, 0.683], ["O", 0.6972, 0.7851, 0.6719], ["Mg", 0.9687, 0.238, 0.7686], ["O", 0.0274, 0.6062, 0.7612], ["O", 0.5384, 0.0607, 0.4407], ["La", 0.7718, 0.03, 0.4619], ["Mg", 0.1418, 0.4078, 0.5595], ["Mg", 0.6048, 0.0677, 0.8783], ["N", 0.6191, 0.3615, 0.6974], ["N", 0.403, 0.8705, 0.4192], ["Mg", 0.1777, 0.5913, 0.9161], ["Mg", 0.8259, 0.2231, 0.8385], ["O", 0.5139, 0.6878, 0.8554], ["La", 0.3703, 0.1051, 0.8187], ["Mg", 0.7187, 0.4755, 0.4551], ["Mg", 0.9927, 0.0333, 0.8427], ["N", 0.2446, 0.752, 0.7251], ["O", 0.7131, 0.2356, 0.4422], ["N", 0.0818, 0.2824, 0.5179], ["O", 0.2755, 0.2925, 0.4487], ["O", 0.0958, 0.5286, 0.6702], ["O", 0.6859, 0.7024, 0.5494], ["N", 0.6345, 0.4523, 0.7921], ["Mg", 0.5272, 0.6065, 0.9071], ["N", 0.2588, 0.9772, 0.9485], ["La", 0.9989, 0.7472, 0.4471], ["O", 0.1442, 0.3303, 0.7644], ["Mg", 0.1729, 0.1538, 0.4863], ["O", 0.7781, 0.9334, 0.5206], ["Mg", 0.9599, 0.4787, 0.9564], ["N", 0.9156, 0.3729, 0.815], ["O", 0.9927, 0.7679, 0.9555], ["Mg", 0.6971, 0.7575, 0.6087], ["O", 0.5102, 0.6987, 0.7263], ["Mg", 0.5299, 0.7738, 0.4524], ["Mg", 0.8588, 0.0133, 0.7324], ["N", 0.9971, 0.5161, 0.5743], ["O", 0.2823, 0.0468, 0.6158], ["Mg", 0.1097, 0.6474, 0.5423], ["O", 0.0644, 0.5299, 0.4436], ["O", 0.2419, 0.2619, 0.9006], ["O", 0.5485, 0.9043, 0.7841], ["N", 0.8105, 0.2595, 0.5658], ["Mg", 0.4602, 0.0268, 0.4946], ["Mg", 0.7143, 0.1961, 0.6904], ["N", 0.6279, 0.0867, 0.9764], ["O", 0.3962, 0.51, 0.6619], ["Mg", 0.2094, 0.1843, 0.7323], ["O", 0.0185, 0.985, 0.5821], ["La", 0.5834, 0.4485, 0.6271], ["Mg", 0.9793, 0.161, 0.5709], ["Mg", 0.3066, 0.4091, 0.7818], ["Mg", 0.6311, 0.2889, 0.7605], ["Mg", 0.6555, 0.3697, 0.9319], ["Mg", 0.1739, 0.4235, 0.4791], ["O", 0.7862, 0.4485, 0.9663], ["O", 0.225, 0.7573, 0.8946], ["O", 0.2213, 0.5283, 0.8193], ["O", 0.0243, 0.2373, 0.6239], ["Mg", 0.4964, 0.0409, 0.729], ["N", 0.3136, 0.0333, 0.7501], ["Mg", 0.1343, 0.9761, 0.7724], ["N", 0.2885, 0.0452, 0.5173], ["Mg", 0.3491, 0.3778, 0.9333], ["Mg", 0.2037, 0.2079, 0.6303], ["O", 0.2361, 0.4773, 0.9605]]}, "definitions": "The barrier for holes is the channel's valence edge less the insulator's, and that for electrons is the insulator's conduction edge less the channel's. By our own rule, the glass's valence edge passes over one filled level for every 20 anions, which in oxides usually puts it 0.2 to 0.7 eV under the highest, and with nitrogen can put it further. Its conduction edge passes over up to as many empty levels that are spread over fewer than ten atoms.", "run_times": ["r²SCAN and HSE06 on the channel's crystal in our DFT code (8 atoms): 26 s on 16 vCPUs (Intel Xeon).", "melt, quench and vibrations of the glass with PET-MAD, 6 runs (132 atoms): 1,288 to 1,425 s each on 4 vCPUs (Intel Xeon).", "r²SCAN relaxation of the glass in our DFT code, 6 runs (132 atoms): 103 to 543 s each on 16 vCPUs (AMD EPYC).", "levels of the glass in our DFT code, once with HSE06 and twice with dielectric-dependent PBE0, 6 runs (132 atoms): 415 to 891 s each on 16 vCPUs (AMD EPYC, Intel Xeon).", "melt and quench of the insulator on the channel with PET-MAD, 10 runs (253 atoms): 790 to 1,354 s each on 16 vCPUs (AMD EPYC, Intel Xeon).", "r²SCAN relaxation of the stack in our DFT code, 10 runs (253 atoms): 148 to 351 s each on 16 vCPUs (AMD EPYC)."]}